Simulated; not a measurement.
{"material": "HfO2 with Sr on 3.12% of the cation sites, compensating vacancies on 1.56% of the O sites and uncompensated vacancies on 1.56% of the O sites, stress-free", "wanted": "its permittivity, stiffness and piezoelectric constants", "series": ["HfO2 with 1 Sr on cation sites, 1 anion vacancy and n uncompensated anion vacancies, in a cell of 32 formula units, stress-free: the number n changes", "Fluorite oxides with 1 Sr on cation sites, 1 anion vacancy and 1 uncompensated anion vacancy, in a cell of 32 formula units, stress-free: the host changes", "HfO2 with 1 X on cation sites, 1 anion vacancy and 1 uncompensated anion vacancy, in a cell of 32 formula units, stress-free: the element X changes"], "method": "Plane-wave PAW DFT in our DFT code, at 0 K, in a neutral periodic cell of 32 formula units, Hf31SrO62, with a smooth cutoff centred at 570 eV (510 in HSE06). Structures were searched with the learned potential PET-MAD, and relaxed on the forces of r²SCAN+rVV10. The cations are in one fixed quasi-random arrangement. Vacancies and guest anions are on the lowest sites that a search of each stress-free phase found. The search for the tetragonal phase leans against forms in which Hf and Zr lose their eighth bond, so such a form can lie lower. The cell's edges are relaxed and its angles held, but for the monoclinic one. Values in r²SCAN, PBEsol, LDA and HSE06 are each relaxed again in that functional, on its own lattice. Gaps are between the last filled and the first empty level on four k-points that include Γ, after a search for lower electronic states. Optical permittivities and Born charges are by perturbation theory, on k-points that our DFT code refines. The ions' harmonic response, the stiffness and the Berry phases are by finite differences on the k-point (¼, ¼, ¼), and in HSE06 on those four points.", "definitions": "Permittivities are relative and at fixed strain, stiffnesses are at fixed field, and piezoelectric constants are the proper ones. All are those of one domain, with no part from moving walls, hopping defects or a change of phase. Axes 1, 2 and 3 are x, y and z, which lie along or near each cell's a, b and c. In the polar phase a is the long axis, and c points along the polarisation as counted from the fluorite structure. The tetragonal phase has a cell like the fluorite's, and its fourfold axis is that of its largest shift, which is usually a. d33f is along c, with the plane across it clamped. A mean is a third of the trace. The effective polar frequency is that at which one vibration with all the Born charges' strength would give the ions' part of the permittivity. The shifts are means along axis 3, for a field or a strain along it, and linearity is tested only there. Coordinations are Hoppe's effective ones.", "known_errors": ["Mean errors of r²SCAN+rVV10 against measurements at room temperature, with marks that were set beforehand: monoclinic and polar fluorites' static permittivity, 17% on 4 values (mark 25%); bulk yttria-stabilised zirconia's static permittivity, 21% on 4 values (mark 20%) and 44% on 1 change with doping, which misses; doped tetragonal and cubic films' static permittivity, 41% on 6 values (mark 25%), which misses; yttria-stabilised zirconia's optical permittivity, 9% on 1 value (mark 10%).", "For HfO2 and its alloys alone, the sizes were off by these amounts: static permittivity −31 to +145% (8 values).", "For ZrO2 and its alloys alone, the sizes were off by these amounts: static permittivity −11 to +27% (6 values); optical permittivity +9% (1 value).", "Laboratories differ by up to about half on these permittivities. Stiffnesses, piezoelectric constants, strained films and uncompensated vacancies weren't checked against measurements.", "Against denser k-meshes, in one or two doped cells, the semilocal permittivities, stiffnesses and e33 moved by 0.2% at most, and the shears' e by under 2%, but the one k-point splits tetragonal HfO2's two equal principal values by up to 6%.", "In 16 polar cells VASP, along our DFT code's patterns of shifts, differed on average by 2.9% in the ions' part of ε33, 3.7% in e33 and 0.6% in C33.", "In 3 doped hafnias, the standard deviation between two or three quasi-random arrangements was 0 to 2% in the monoclinic phase's mean static permittivity, 1 to 5% in the polar one's, 18 to 39% in the tetragonal one's and 7 to 43% in e33.", "In 5 doped zirconias, the standard deviation between two or three quasi-random arrangements was 0 to 1% in the monoclinic phase's mean static permittivity, 1 to 10% in the polar one's, 2 to 7% in the tetragonal one's and 3 to 32% in e33."], "doubts": ["Some of these results are doubtful; see the notes after them."], "phases": {"polar orthorhombic (Pca2₁)": {"mean_static_permittivity": {"r²SCAN+rVV10": 21.2, "r²SCAN": 21.9, "PBEsol": 22.6, "LDA": 21.5, "HSE06": 21.1}, "static_permittivity_11_22_33": {"r²SCAN+rVV10": [18.9, 22.4, 22.2], "r²SCAN": [19.4, 23.3, 22.9], "PBEsol": [20.2, 24.3, 23.2], "LDA": [19.2, 23.1, 22.1], "HSE06": [18.7, 22.3, 22.4]}, "mean_optical_permittivity": {"r²SCAN+rVV10": 4.83, "r²SCAN": 4.81, "PBEsol": 5.26, "LDA": 5.29, "HSE06": 4.5}, "e33_C_per_m2": {"r²SCAN+rVV10": -1.46, "r²SCAN": -1.32, "PBEsol": -1.39, "LDA": -1.55, "HSE06": -1.3}, "e31_C_per_m2": {"r²SCAN+rVV10": -1.35, "r²SCAN": -1.59, "PBEsol": -1.3, "LDA": -1.03, "HSE06": -1.62}, "e32_C_per_m2": {"r²SCAN+rVV10": -1.45, "r²SCAN": -1.44, "PBEsol": -1.39, "LDA": -1.36, "HSE06": -1.38}, "e15_C_per_m2": {"r²SCAN+rVV10": -0.2, "r²SCAN": -0.26, "PBEsol": -0.19, "LDA": -0.11, "HSE06": -0.28}, "e24_C_per_m2": {"r²SCAN+rVV10": 0.59, "r²SCAN": 0.58, "PBEsol": 0.64, "LDA": 0.68, "HSE06": 0.5}, "d33_pm_per_V": {"r²SCAN+rVV10": -2.5, "r²SCAN": -1.9, "PBEsol": -2.5, "LDA": -3.1, "HSE06": -1.9}, "d31_pm_per_V": {"r²SCAN+rVV10": -1.9, "r²SCAN": -3.0, "PBEsol": -1.9, "LDA": -0.6, "HSE06": -3.3}, "d32_pm_per_V": {"r²SCAN+rVV10": -2.2, "r²SCAN": -2.1, "PBEsol": -2.3, "LDA": -2.2, "HSE06": -1.8}, "d15_pm_per_V": {"r²SCAN+rVV10": -2.2, "r²SCAN": -3.1, "PBEsol": -2.2, "LDA": -1.1, "HSE06": -3.4}, "d24_pm_per_V": {"r²SCAN+rVV10": 6.3, "r²SCAN": 6.3, "PBEsol": 7.4, "LDA": 7.6, "HSE06": 5.4}, "d33f_pm_per_V": {"r²SCAN+rVV10": -3.86, "r²SCAN": -3.45, "PBEsol": -3.83, "LDA": -4.15, "HSE06": -3.36}, "C11_C22_C33_GPa": {"r²SCAN+rVV10": [384, 382, 377], "r²SCAN": [363, 382, 380], "PBEsol": [366, 365, 361], "LDA": [401, 381, 373], "HSE06": [356, 389, 386]}, "C23_C13_C12_GPa": {"r²SCAN+rVV10": [125, 116, 149], "r²SCAN": [124, 108, 139], "PBEsol": [122, 115, 144], "LDA": [130, 131, 162], "HSE06": [125, 104, 136]}, "C44_C55_C66_GPa": {"r²SCAN+rVV10": [93, 90, 125], "r²SCAN": [91, 83, 120], "PBEsol": [86, 83, 117], "LDA": [90, 92, 126], "HSE06": [93, 81, 119]}, "Hill_bulk_and_shear_moduli_GPa": {"r²SCAN+rVV10": [213, 110], "r²SCAN": [207, 107], "PBEsol": [206, 103], "LDA": [222, 109], "HSE06": [206, 108]}, "gap_eV": {"r²SCAN+rVV10": 1.96, "r²SCAN": 1.97, "PBEsol": 1.62, "LDA": 1.55, "HSE06": 2.61}, "lattice_constants_A": {"r²SCAN+rVV10": [5.239, 5.018, 5.06], "r²SCAN": [5.254, 5.031, 5.076], "PBEsol": [5.235, 5.018, 5.059], "LDA": [5.189, 4.977, 5.013], "HSE06": [5.253, 5.036, 5.079]}, "what_explains_them_in_r²SCAN+rVV10": {"volume_per_cation_site_A3": 33.25, "density_g_per_cm3": 10.319, "by_element": {"Sr": {"coordination": 6.2, "bond_A": 2.433, "bader_charge_e": 1.59, "mean_born_charge_e": 2.71, "shift_against_O_pm_per_MV_per_cm": 0.75, "shift_against_O_pm_per_percent_of_strain": -2.36}, "Hf": {"coordination": 6.6, "bond_A": 2.127, "bader_charge_e": 2.68, "mean_born_charge_e": 5.13, "shift_against_O_pm_per_MV_per_cm": 0.73, "shift_against_O_pm_per_percent_of_strain": -1.05}, "O": {"coordination": 3.4, "bond_A": 2.128, "bader_charge_e": -1.37, "mean_born_charge_e": -2.61}}, "anions'_mean_polar_shift_A": 0.284, "vacancies'_and_guest_anions'_sites": [{"what": "anion vacancy", "bonded_sites": ["Hf", "Hf", "Hf", "Hf"], "nearest_dopant_A": 5.6, "nearest_vacancy_A": 4.2}, {"what": "anion vacancy", "bonded_sites": ["Hf", "Hf", "Sr"], "nearest_dopant_A": 2.0, "nearest_vacancy_A": 4.2}], "effective_polar_frequency_per_cm": 307, "ions'_part_of_the_permittivity_33": {"linear": 17.5, "between fields of ±1 MV/cm": 17.5}, "with_the_ions_clamped": {"e33_C_per_m2": 0.57, "C33_GPa": 435}, "ions'_part_of_e33_C_per_m2": {"linear": -2.03, "between strains of ±0.5%": -2.03}}}, "tetragonal (P4₂/nmc)": {"mean_static_permittivity": {"r²SCAN+rVV10": 27.8, "r²SCAN": 29.2, "PBEsol": 29.4, "LDA": 27.5, "HSE06": 28.1}, "static_permittivity's_principal_values": {"r²SCAN+rVV10": [21.2, 29.8, 32.3], "r²SCAN": [21.6, 31.9, 34.0], "PBEsol": [22.7, 31.6, 33.8], "LDA": [22.1, 28.7, 31.6], "HSE06": [21.3, 30.5, 32.5]}, "mean_optical_permittivity": {"r²SCAN+rVV10": 4.84, "r²SCAN": 4.81, "PBEsol": 5.28, "LDA": 5.33, "HSE06": 4.51}, "Hill_bulk_and_shear_moduli_GPa": {"r²SCAN+rVV10": [216, 86]}, "gap_eV": {"r²SCAN+rVV10": 1.92, "r²SCAN": 1.95, "PBEsol": 1.53, "LDA": 1.41, "HSE06": 2.64}, "lattice_constants_A": {"r²SCAN+rVV10": [5.145, 5.079, 5.08], "r²SCAN": [5.164, 5.091, 5.093], "PBEsol": [5.139, 5.079, 5.079], "LDA": [5.086, 5.037, 5.035], "HSE06": [5.161, 5.091, 5.093]}, "share_of_Hf_and_Zr_with_eight_bonds_of_those_that_vacancies_allow": {"r²SCAN+rVV10": 0.34, "r²SCAN": 0.34, "PBEsol": 0.34, "LDA": 0.34, "HSE06": 0.34}, "what_explains_them_in_r²SCAN+rVV10": {"volume_per_cation_site_A3": 33.18, "density_g_per_cm3": 10.341, "by_element": {"Sr": {"coordination": 7.6, "bond_A": 2.518, "bader_charge_e": 1.6, "mean_born_charge_e": 2.62, "shift_against_O_pm_per_MV_per_cm": 1.18}, "Hf": {"coordination": 6.6, "bond_A": 2.134, "bader_charge_e": 2.69, "mean_born_charge_e": 5.15, "shift_against_O_pm_per_MV_per_cm": 1.1}, "O": {"coordination": 3.4, "bond_A": 2.137, "bader_charge_e": -1.37, "mean_born_charge_e": -2.62}}, "largest_shear_stress_that_the_held_shape_leaves_GPa": 1.7, "anions'_mean_tetragonal_shift_along_a_b_c_A": [0.23, 0.01, 0.01], "vacancies'_and_guest_anions'_sites": [{"what": "anion vacancy", "bonded_sites": ["Hf", "Hf", "Hf", "Hf"], "nearest_dopant_A": 4.3, "nearest_vacancy_A": 4.4}, {"what": "anion vacancy", "bonded_sites": ["Hf", "Hf", "Hf", "Sr"], "nearest_dopant_A": 2.1, "nearest_vacancy_A": 4.4}], "effective_polar_frequency_per_cm": 258, "ions'_part_of_the_permittivity_33": {"linear": 26.5, "between fields of ±1 MV/cm": 26.7}}}, "monoclinic (P2₁/c)": {"mean_static_permittivity": {"r²SCAN+rVV10": 17.5, "r²SCAN": 17.9, "PBEsol": 18.5, "LDA": 17.7, "HSE06": 17.2}, "static_permittivity's_principal_values": {"r²SCAN+rVV10": [14.4, 18.4, 19.6], "r²SCAN": [14.8, 18.7, 20.0], "PBEsol": [15.2, 19.3, 20.9], "LDA": [14.4, 18.5, 20.1], "HSE06": [14.6, 17.9, 19.1]}, "mean_optical_permittivity": {"r²SCAN+rVV10": 4.7, "r²SCAN": 4.66, "PBEsol": 5.11, "LDA": 5.17, "HSE06": 4.36}, "Hill_bulk_and_shear_moduli_GPa": {"r²SCAN+rVV10": [178, 98]}, "gap_eV": {"r²SCAN+rVV10": 1.34, "r²SCAN": 1.41, "PBEsol": 1.03, "LDA": 0.88, "HSE06": 2.07}, "lattice_constants_A": {"r²SCAN+rVV10": [5.258, 5.092, 5.196], "r²SCAN": [5.293, 5.117, 5.195], "PBEsol": [5.269, 5.099, 5.189], "LDA": [5.212, 5.05, 5.153], "HSE06": [5.303, 5.132, 5.187]}, "what_explains_them_in_r²SCAN+rVV10": {"angles_deg": [90.0, 90.0, 99.0], "volume_per_cation_site_A3": 34.35, "density_g_per_cm3": 9.991, "by_element": {"Sr": {"coordination": 5.1, "bond_A": 2.445, "bader_charge_e": 1.52, "mean_born_charge_e": 2.38, "shift_against_O_pm_per_MV_per_cm": 0.62}, "Hf": {"coordination": 6.5, "bond_A": 2.123, "bader_charge_e": 2.68, "mean_born_charge_e": 5.07, "shift_against_O_pm_per_MV_per_cm": 0.51}, "O": {"coordination": 3.4, "bond_A": 2.125, "bader_charge_e": -1.36, "mean_born_charge_e": -2.58}}, "largest_shear_stress_that_the_held_shape_leaves_GPa": 0.4, "vacancies'_and_guest_anions'_sites": [{"what": "anion vacancy", "bonded_sites": ["Hf", "Hf", "Hf", "Sr"], "nearest_dopant_A": 2.1, "nearest_vacancy_A": 3.0}, {"what": "anion vacancy", "bonded_sites": ["Hf", "Hf", "Sr"], "nearest_dopant_A": 2.1, "nearest_vacancy_A": 3.0}], "effective_polar_frequency_per_cm": 342, "ions'_part_of_the_permittivity_33": {"linear": 13.6, "between fields of ±1 MV/cm": 13.6}}}}, "changes": {"from": "HfO2 with Sr on 3.12% of the cation sites and compensating vacancies on 1.56% of the O sites, stress-free", "the polar phase's mean static permittivity": {"r²SCAN+rVV10": 0.2, "r²SCAN": 0.1, "PBEsol": 0.2, "LDA": 0.3, "HSE06": 0.1, "methods_agree_on_the_sign": "too close to tell"}, "the polar phase's e33, in C/m²": {"r²SCAN+rVV10": -0.07, "r²SCAN": -0.06, "PBEsol": -0.07, "LDA": -0.09, "HSE06": -0.03, "methods_agree_on_the_sign": "yes"}, "the polar phase's d33 with its plane clamped, in pm/V": {"r²SCAN+rVV10": -0.26, "r²SCAN": -0.2, "PBEsol": -0.28, "LDA": -0.34, "HSE06": -0.14, "methods_agree_on_the_sign": "yes"}, "the tetragonal phase's mean static permittivity": {"r²SCAN+rVV10": -1.4, "PBEsol": 0.4, "LDA": -2.3, "methods_agree_on_the_sign": "no", "note": "In at least one method the other case's tetragonal cell is far from its pure phase."}, "the monoclinic phase's mean static permittivity": {"r²SCAN+rVV10": 0.1, "r²SCAN": 0.1, "PBEsol": 0.1, "LDA": 0.2, "HSE06": 0.1, "methods_agree_on_the_sign": "too close to tell"}}, "r²SCAN+rVV10_structure_of_the_polar_phase": {"cell_A": [[10.478, 0.0, 0.0], [0.0, 10.036, 0.0], [0.0, 0.0, 10.119]], "fractional_positions": {"Sr": "0.0009 0.0150 0.0032", "Hf": "0.9814 0.9895 0.5007; 0.0138 0.7599 0.7540; 0.0143 0.7579 0.2491; 0.9832 0.4854 0.9976; 0.9813 0.4956 0.5031; 0.0143 0.2601 0.7425; 0.0117 0.2676 0.2680; 0.7669 0.9880 0.7491; 0.7660 0.9892 0.2486; 0.7375 0.7614 0.0021; 0.7330 0.7595 0.5002; 0.7644 0.4896 0.7505; 0.7651 0.4919 0.2482; 0.7286 0.2551 0.9997; 0.7289 0.2560 0.4991; 0.4815 0.9885 0.0025; 0.4814 0.9879 0.5004; 0.5171 0.7565 0.7514; 0.5159 0.7575 0.2506; 0.4866 0.4940 0.9986; 0.4820 0.4912 0.4997; 0.5161 0.2564 0.7483; 0.5155 0.2569 0.2501; 0.2634 0.9849 0.7532; 0.2645 0.9880 0.2534; 0.2335 0.7555 0.0001; 0.2306 0.7570 0.5005; 0.2650 0.4922 0.7492; 0.2649 0.4900 0.2462; 0.2561 0.2653 0.9812; 0.2344 0.2565 0.4987", "O": "0.8643 0.8503 0.8708; 0.8809 0.8520 0.6239; 0.8672 0.8554 0.3778; 0.8738 0.8417 0.1319; 0.9341 0.5836 0.8186; 0.8139 0.5894 0.5710; 0.9321 0.5871 0.3210; 0.8150 0.5822 0.0651; 0.8658 0.3490 0.8751; 0.8797 0.3552 0.6236; 0.8647 0.3548 0.3775; 0.8892 0.3483 0.1261; 0.9284 0.0919 0.7870; 0.8092 0.0835 0.5553; 0.9382 0.0868 0.3073; 0.8026 0.0948 0.0764; 0.6149 0.8947 0.8769; 0.6298 0.8928 0.6259; 0.6152 0.8929 0.3760; 0.6298 0.8959 0.1261; 0.6812 0.6569 0.8197; 0.5643 0.6595 0.5682; 0.6832 0.6587 0.3191; 0.5666 0.6610 0.0704; 0.6106 0.3917 0.8734; 0.6311 0.3941 0.6246; 0.6151 0.3946 0.3745; 0.6349 0.3926 0.1249; 0.6786 0.1562 0.8195; 0.5622 0.1583 0.5700; 0.6803 0.1598 0.3194; 0.5561 0.1608 0.0691; 0.3707 0.8524 0.8763; 0.3803 0.8542 0.6279; 0.3663 0.8517 0.3772; 0.3847 0.8551 0.1263; 0.4324 0.5847 0.8182; 0.3160 0.5887 0.5674; 0.4317 0.5857 0.3159; 0.3154 0.5848 0.0687; 0.3818 0.3537 0.6280; 0.3645 0.3533 0.3718; 0.3881 0.3549 0.1171; 0.4194 0.1014 0.8320; 0.3135 0.0890 0.5729; 0.4312 0.0883 0.3212; 0.2979 0.0872 0.0710; 0.1279 0.8834 0.8702; 0.1289 0.8970 0.6247; 0.1152 0.8930 0.3774; 0.1420 0.8772 0.1345; 0.1806 0.6542 0.8212; 0.0648 0.6608 0.5723; 0.1833 0.6553 0.3232; 0.0695 0.6455 0.0755; 0.1238 0.3916 0.8755; 0.1329 0.3940 0.6236; 0.1167 0.4000 0.3766; 0.1339 0.3576 0.1216; 0.1718 0.1531 0.8297; 0.0624 0.1659 0.5583; 0.1796 0.1590 0.3177"}}, "notes_on_the_results": {"doubts": ["In every method the tetragonal cell has distorted with the cell's own period, and only 34% of the Hf and Zr that could have eight bonds keep them. That can halve its permittivity."]}, "run_times": ["one phase's search with PET-MAD, and its r²SCAN+rVV10 relaxations in our DFT code, 6 runs (95 atoms): 542 to 3,605 s each on 4 vCPUs (AMD EPYC).", "r²SCAN+rVV10 single points in our DFT code with a vacancy on each distinct site, and relaxations with steps from PET-MAD, 3 runs (94 atoms): 2,845 to 6,229 s each on 8 vCPUs (Intel Xeon).", "r²SCAN+rVV10 relaxations and responses to fields and strains, for 3 phases, in our DFT code (94 atoms): 6,982 s on 16 vCPUs (Intel Xeon).", "the phases relaxed again in r²SCAN, in our DFT code, with steps from PET-MAD (94 atoms): 248 s on 8 vCPUs (AMD EPYC).", "r²SCAN relaxations and responses to fields and strains, for 3 phases, in our DFT code (94 atoms): 2,608 s on 16 vCPUs (Intel Xeon).", "the phases relaxed again in PBEsol, in our DFT code, with steps from PET-MAD (94 atoms): 375 s on 8 vCPUs (Intel Xeon).", "PBEsol relaxations and responses to fields and strains, for 3 phases, in our DFT code (94 atoms): 2,526 s on 16 vCPUs (Intel Xeon).", "the phases relaxed again in LDA, in our DFT code, with steps from PET-MAD (94 atoms): 156 s on 8 vCPUs (AMD EPYC).", "LDA relaxations and responses to fields and strains, for 3 phases, in our DFT code (94 atoms): 2,067 s on 16 vCPUs (AMD EPYC).", "HSE06 relaxations and responses to fields and strains, for 3 phases, in our DFT code (94 atoms): 594 s on one H100."]}